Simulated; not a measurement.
{"formula": "WMo3S8", "space_group": "P-6m2", "property": "point defect", "of": {"defect": "S vacancy", "site": ["S", "2h", "1/3", "2/3", 0.4375]}, "method": {"name": "HSE06 supercell at one k-point, with the atoms held where r²SCAN+rVV10 left them after a search in PBEsol, and corrected for its size", "program": "VASP 6.6.1, with our DFT code for the band gap and the permittivities, and pydefect 0.10.1 for the correction", "known_error": "Seven anion vacancies' levels were 0.5 eV from measured ones on average."}, "caution": "Some of these results are doubtful; see the notes after them.", "values": {"host_band_gap_eV": 1.4, "stable_charges": [0, -1], "transition_levels": [{"charges": "0/-1", "above_valence_band_eV": 0.91, "below_conduction_band_eV": 0.49}]}, "structure": {"cell": {"a": 3.172, "c": 24.897}, "sites": [["W", "1a", 0, 0, 0], ["Mo", "1b", 0, 0, 0.5], ["Mo", "2h", "1/3", "2/3", 0.2503], ["S", "2g", 0, 0, 0.1878], ["S", "2g", 0, 0, 0.3128], ["S", "2h", "1/3", "2/3", 0.0627], ["S", "2h", "1/3", "2/3", 0.4375]], "relaxed_in": "r²SCAN+rVV10", "starting_structure": "a calculated one from the Alexandria database"}, "ground_state": {"method": "r²SCAN+rVV10", "program": "our DFT code", "energy_above_hull_meV_per_atom": 0, "magnetic_order": "none"}, "notes_on_the_results": {"notes": ["Charges from +2 to −2 were calculated, in a supercell of 108 atoms whose images lie 9.5 Å apart. There, at one mean-value k-point, away from Γ, VASP relaxed eleven defect structures with PBEsol, and then, with r²SCAN+rVV10, the best at each charge that the defect held. A relaxation stops, often at its first step in the second functional, once it is predicted to gain under 4 meV more in the first or 8 meV in the second, and that gain is counted. One that runs out of steps may have up to 50 meV left. The size correction (after Kumagai and Oba) uses a static permittivity taken as 5.7 to 14.4 by axis. In our DFT code's perturbation theory with r²SCAN a polar vibration is too near zero in frequency to fix the permittivity, and that vibration is taken as real and very soft. Of three sites it is on the one that is lowest at a charge of +2, by 0.01 and 0.23 eV in PBEsol. Its other charges were started only there, and on another site its levels may differ. Of the four sites that S has, only three were calculated.", "VASP then ran HSE06 on two of the defect's structures and on the perfect cell, with the atoms held. Those are the states that were stable in r²SCAN or might become so, and the hybrid hasn't tested any other charge. The valence-band top is the perfect cell's highest level, moved by r²SCAN's step from its k-point to the true top, and the gap of 1.4 eV is HSE06's by our DFT code. These values leave out spin–orbit coupling, which narrows the ground state's gap by 0.02 eV.", "As the Fermi level rises through the gap, the defect's charge goes from 0 to −1. (0/−1) lies 0.91 eV above the valence-band top and 0.49 eV below the conduction-band bottom. No positive state was found to be stable in the gap.", "Counting from the valence-band top, the study from r²SCAN+rVV10's energies, in the same gap, has (0/−1) at 0.94 eV.", "At a charge of 0, its 3 nearest Mo (at first 2.40 Å away) move by under 0.05 Å on average. At a charge of −1, with one unpaired electron and 86% of the atoms' spin on three Mo, its 3 nearest Mo (at first 2.40 Å away) move by under 0.05 Å on average.", "The remaining notes are on the crystal's structure and ground state.", "The crystal's relaxation began in space group P3m1 with 12 atoms in the primitive cell, and ended within 0.03 Å of the higher symmetry of space group P-6m2.", "At its size, the gap in r²SCAN+rVV10 is typically 20 to 40% too narrow, by our tests, and can be under half the real one."]}, "run_times": {"this_property": ["Our DFT code, r²SCAN single point, 2 runs (12 atoms): 7 s (49 k-points) and 17 s (288 k-points) on 4 vCPUs (AMD EPYC).", "Our DFT code, r²SCAN single point with band energies, 4 runs (12 atoms): from 9 s (49 k-points, bands at 8 k-points) to 18 s (49 k-points, bands at 53 k-points) on 4 vCPUs (AMD EPYC), summing to 51 s.", "Our DFT code, HSE06 single point with band energies (12 atoms, 162 k-points, bands at 1 k-point): 66 s on 16 vCPUs (AMD EPYC).", "Our DFT code, r²SCAN DFPT Γ-point phonons, permittivity and Born charges with their ground state (12 atoms, 162 k-points, 162-point k-mesh for the density and further k-points of its own for the field's response): 47 s on 16 vCPUs (AMD EPYC).", "pydefect, finite-size charge corrections, 12 runs: 2 to 3 s each on 4 vCPUs (AMD EPYC), summing to 32 s.", "Its runs, timed or not, include those on the perfect crystal, and the semilocal search for the defect's structures."]}}